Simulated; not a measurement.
{"formula": "Cs2OsCl2F4", "space_group": "Fmmm", "property": "electric field gradients and quadrupole couplings", "method": {"name": "r²SCAN+rVV10", "program": "dft", "known_error": "These runs use the DFT code's usual PAW data, as the ground state did."}, "notes": ["The gradients are for atoms at rest. Vzz is the tensor's principal value of largest size. A coupling is the size of eQVzz/h, for the isotope's tabulated quadrupole moment Q (Stone, IAEA, INDC(NDS)-0833, 2021). A site's number counts its element's sites in the structure's order.", "Spin–orbit coupling is left out, which can move the gradients at and beside Os. In our tests it moved some heavy elements' by next to nothing, and Bi's in Bi₂Se₃ by over half.", "We haven't compared a gradient at Os with measurement, so the known error doesn't cover it.", "The gradients are those of the magnetic state, whose order, uneven filling of the orbitals or slight distortion can give a site a gradient or an asymmetry that the structure's symmetry forbids. Where it makes a site's atoms differ, the largest is given. An NQR line leaves out the hyperfine field of that order, which would split it.", "The gradient at Os depends on how its open d shell is filled, which spin–orbit coupling, left out here, can change. In our tests on four salts of Fe with nearly degenerate d orbitals, the splittings were mostly 1.6 to 3 times too large.", "The remaining notes are on the crystal's structure and ground state.", "Without a U, the gap in r²SCAN+rVV10 of a compound with moments on an open d shell can be several times too narrow.", "The magnetic orders were compared without spin–orbit coupling, which is strong on Os, and can change which is lowest.", "r²SCAN+rVV10 can choose the wrong magnetic order, or give one to a crystal that really has none."], "caution": "The crystal's structure or ground state is in some doubt; see the notes after the results.", "values": {"sites": {"Cs": {"Vzz_1e21_V_per_m2": 7.72, "asymmetry": 0.37, "isotope": "133Cs", "quadrupole_coupling_size_MHz": 0.64, "highest_NQR_line_MHz": 0.135}, "Os": {"Vzz_1e21_V_per_m2": 32.5, "asymmetry": 0.0, "Vzz_axis": "along b (towards a neighbouring F)", "isotope": "189Os", "quadrupole_coupling_size_MHz": 676, "highest_NQR_line_MHz": 338}, "Cl": {"Vzz_1e21_V_per_m2": 17.0, "asymmetry": 0.28, "isotope": "35Cl", "quadrupole_coupling_size_MHz": 33.5, "highest_NQR_line_MHz": 17.0}, "F1": {"Vzz_1e21_V_per_m2": 11.5, "asymmetry": 0.11}, "F2": {"Vzz_1e21_V_per_m2": 13.8, "asymmetry": 0.49}}}, "structure": {"cell": {"a": 8.265, "b": 9.498, "c": 10.163}, "sites": [["Cs", "8f", 0.25, 0.25, 0.25], ["Os", "4a", 0, 0, 0], ["Cl", "8g", 0.2833, 0, 0], ["F", "8h", 0, 0.2015, 0], ["F", "8i", 0, 0, 0.1949]], "relaxed_in": "r²SCAN+rVV10", "starting_structure": "a calculated one from the Alexandria database"}, "ground_state": {"method": "r²SCAN+rVV10", "program": "dft", "energy_above_hull_meV_per_atom": 9, "magnetic_order": "antiferromagnetic"}, "notes_on_the_results": {"notes": ["By Löwdin's projections in the DFT code, Os's d orbitals hold 5.93 electrons, and dxy + dx²−y² − (dxz + dyz)/2 − dz² is +0.80, with z along the axis of Vzz. These counts move charge from anions to cations, so they compare only between sites with like neighbours, and to about 0.03 electron. A positive imbalance makes Vzz more positive, but uneven p orbitals, which aren't counted, often outweigh it.", "The remaining notes are on the crystal's structure and ground state.", "The crystal's relaxation began in space group I4/mmm with 9 atoms in the primitive cell, and didn't keep that symmetry.", "By the formula's charges, its Os has four 5d electrons, and in an octahedron spin–orbit coupling usually leaves such an ion with no moment (J = 0). So the real crystal may well have no moments on Os, and no order of them. In our tests K₂OsBr₆ and Ba₂YIrO₆ kept their moments even with the coupling, though both are really non-magnetic (Warzanowski et al., doi:10.1103/PhysRevB.108.125120, 2023; and Hammerath et al., arXiv:1707.06027, 2017)."]}, "run_times": {"this_property": ["r²SCAN+rVV10 single point with electric field gradients (18 atoms, 108 k-points, spin-polarised): 2.1 min on 4 vCPUs (Intel Xeon).", "r²SCAN+rVV10 single point (18 atoms, 108 k-points, spin-polarised): 30 s on 16 vCPUs (Intel Xeon).", "Together these used 16 vCPU-minutes."]}}